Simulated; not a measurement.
{"formula": "Sc2Si2O7", "space_group": "C2/m", "property": "Seebeck coefficient against doping and temperature", "of": {"carriers": "electrons"}, "method": {"name": "Boltzmann equation at a constant relaxation time, on r²SCAN's bands with spin–orbit coupling", "program": "The DFT code and BoltzTraP2 26.3.1", "known_error": "In our only tests with gaps over 1 eV in r²SCAN, on three oxides and TiCoSb, whose gaps reach 2.2 eV, it fell short of all 14 measured coefficients, typically by a third."}, "notes": ["BoltzTraP2 interpolated the bands from 205 k-points that symmetry leaves distinct, and misses further points near the edges by about 1 meV.", "Each mass is that of one parabolic band with as many electrons and the same conductivity or Seebeck coefficient.", "The values without an axis are for grains of all orientations side by side. In so low a symmetry the axes are the conductivity's principal ones, which are found anew at each doping and temperature.", "While one sign of carrier conducts, the coefficient depends on how the relaxation time changes with energy, and not on its length. The second set of values has scattering in proportion to the density of states, which in doped crystals missed measurements by more, nearly always falling short, and sometimes had the wrong sign.", "The highest power factor is sought among the dopings of 10¹⁷ to 10²¹ per cm³ that give the coefficient the carriers' own sign, and leave the Fermi level within 0.5 eV of the gap.", "Doping only moves the Fermi level in the static crystal's bands, which is crude at 10²¹ per cm³. Phonon drag and polarons are left out, and whether the crystal can be so doped or so heated isn't calculated.", "The remaining notes are on the crystal's structure and ground state.", "The gap in r²SCAN is typically 20 to 30% too narrow, by our tests."], "structure": {"cell": {"a": 6.514, "b": 8.499, "c": 4.688, "beta": 102.8}, "sites": [["Sc", "4g", 0, 0.3097, 0], ["Si", "4i", 0.224, 0, 0.408], ["O", "2c", 0, 0, 0.5], ["O", "4i", 0.3939, 0, 0.7205], ["O", "8j", 0.236, 0.1576, 0.2132]], "relaxed_in": "r²SCAN", "starting_structure": "a measured one from the Crystallography Open Database"}, "values": {"net_doping_per_cm3": [1e+18, 1e+19, 1e+20, 1e+21], "seebeck_coefficient_microvolt_per_K": {"300 K": [-587, -389, -201, -64], "600 K": [-680, -482, -287, -116], "900 K": [-732, -534, -338, -153]}, "seebeck_coefficient_with_scattering_by_density_of_states_microvolt_per_K": {"300 K": [-530, -334, -151, -27], "600 K": [-620, -422, -228, -60], "900 K": [-670, -472, -276, -92]}, "seebeck_coefficient_by_axis_microvolt_per_K": {"best conducting": {"300 K": [-588, -390, -202, -65], "600 K": [-682, -484, -289, -119], "900 K": [-735, -537, -340, -156]}, "second": {"300 K": [-586, -389, -200, -65], "600 K": [-680, -482, -288, -118], "900 K": [-734, -536, -339, -155]}, "third": {"300 K": [-586, -388, -200, -61], "600 K": [-676, -478, -283, -108], "900 K": [-726, -528, -331, -145]}}, "conductivity_over_relaxation_time_1e18_per_ohm_m_s": {"300 K": [0.013, 0.13, 1.3, 11], "600 K": [0.011, 0.11, 1.1, 9.6], "900 K": [0.0095, 0.094, 0.93, 8.1]}, "conductivity_over_relaxation_time_by_axis_1e18_per_ohm_m_s": {"best conducting": {"300 K": [0.015, 0.15, 1.5, 13], "600 K": [0.014, 0.14, 1.3, 12], "900 K": [0.012, 0.12, 1.1, 10]}, "second": {"300 K": [0.013, 0.13, 1.3, 11], "600 K": [0.011, 0.11, 1.1, 9.6], "900 K": [0.0095, 0.095, 0.93, 8.2]}, "third": {"300 K": [0.01, 0.1, 1.0, 8.4], "600 K": [0.009, 0.09, 0.88, 7.4], "900 K": [0.0073, 0.073, 0.72, 6.1]}}, "fermi_level_above_the_conduction_band_bottom_eV": {"300 K": [-0.11, -0.05, 0.02, 0.15], "600 K": [-0.28, -0.16, -0.04, 0.13], "900 K": [-0.48, -0.3, -0.12, 0.1]}, "conductivity_mass_in_electron_masses": {"300 K": [2.2, 2.2, 2.2, 2.7], "600 K": [2.5, 2.5, 2.5, 3.0], "900 K": [3.0, 3.0, 3.0, 3.5]}, "seebeck_mass_in_electron_masses": {"300 K": [2.1, 2.1, 2.1, 2.2], "600 K": [2.1, 2.1, 2.1, 2.2], "900 K": [2.1, 2.1, 2.1, 2.1]}, "highest_power_factor_over_relaxation_time_1e10_W_per_m_K2_s": {"300 K": 5.6, "600 K": 14, "900 K": 19}, "doping_at_that_power_factor_per_cm3": {"300 K": 2e+20, "600 K": 6e+20, "900 K": 8e+20}, "seebeck_coefficient_at_that_power_factor_microvolt_per_K": {"300 K": -138, "600 K": -154, "900 K": -170}, "gap_of_these_bands_eV": 4.95}, "ground_state": {"method": "r²SCAN", "program": "dft", "energy_above_hull_meV_per_atom": 0, "magnetic_order": "none"}, "notes_on_the_results": {"notes": ["The bands have a gap of 4.95 eV, against a gap of 4.95 eV without spin–orbit coupling.", "Within 0.3 eV of their bottom, the conduction bands have minima at the zone-boundary point k = (0, 1, 0) (one valley). Here k is in the reciprocal axes of the conventional cell. Valleys with a barrier of under 15 meV between them count as one."]}, "run_times": {"this_property": ["r²SCAN+SOC single point with band energies, 2 runs (11 atoms, 80 k-points): 20 s (bands at 97 k-points) and 44 s (bands at 148 k-points) on 16 vCPUs.", "BoltzTraP2, band interpolation and Boltzmann transport (11 atoms, 13 bands, 205 irreducible k-points): 8 s on 4 vCPUs (AMD EPYC).", "BoltzTraP2, band interpolation and search for valleys (11 atoms, 13 bands, 205 irreducible k-points): 2 s on 4 vCPUs (AMD EPYC).", "Together these used 18 vCPU-minutes."]}}